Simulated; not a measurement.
{"formula": "Ce7Ni3", "space_group": "P6_3mc", "property": "electric field gradients and quadrupole couplings", "method": {"name": "r²SCAN", "program": "our DFT code", "known_error": "In our tests on 74 crystals, none a known magnet or with a U, 83 quadrupole couplings lay typically 10% from the measured ones, but small ones can be far off, and in four salts with nearly degenerate d orbitals Fe's Mössbauer splittings were mostly 1.6 to 3 times too large."}, "notes": ["The gradients are for atoms at rest. Vzz is the tensor's principal value of largest size. A coupling is the size of eQVzz/h, for the isotope's tabulated quadrupole moment Q (Stone, IAEA, INDC(NDS)-0833, 2021). A site's number counts its element's sites in the structure's order.", "Spin–orbit coupling is left out, which can move the gradients at and beside Ce. In our tests it moved some heavy elements' by next to nothing, and Bi's in Bi₂Se₃ by over half.", "The gradient at Ni is less sure than the known error says. In our repeats of gradients over 0.3 × 10²¹ V/m² that passed our other checks, our DFT code's and VASP's sizes differed by over a quarter at 17 of 48 sites of Ni and 12 of 44 of Ir, against 4% of all others.", "The gradients are those of the magnetic state, whose order, uneven filling of the orbitals or slight distortion can give a site a gradient or an asymmetry that the structure's symmetry forbids. Where it makes a site's atoms differ, the largest is given. An NQR line leaves out the hyperfine field of that order, which would split it.", "The remaining notes are on the crystal's structure and ground state.", "r²SCAN leaves the 4f electron of trivalent Ce at the Fermi level, which can make an insulator a metal. A partly filled 4f shell has several states in r²SCAN, and a calculation can end in one that is up to 0.1 eV per atom above the lowest.", "r²SCAN can give a metal moments that are too large, or that the real one lacks, and can choose the wrong order."], "caution": "Some of these results are doubtful; see the notes after them.", "values": {"sites": {"Ce1": {"Vzz_1e21_V_per_m2": null}, "Ce2": {"Vzz_1e21_V_per_m2": null}, "Ce3": {"Vzz_1e21_V_per_m2": null}, "Ni": {"Vzz_1e21_V_per_m2": 6.3, "asymmetry": 0.75, "Vzz_axis": "at 47° to its shortest bond (to Ce)", "isotope": "61Ni", "quadrupole_coupling_size_MHz": 24.7, "highest_NQR_line_MHz": 13.4}}}, "structure": {"cell": {"a": 9.641, "c": 6.128}, "sites": [["Ce", "2b", "1/3", "2/3", 0], ["Ce", "6c", 0.1269, 0.8731, 0.2053], ["Ce", "6c", 0.4585, 0.5415, 0.4918], ["Ni", "6c", 0.1865, 0.8135, 0.7433]], "relaxed_in": "r²SCAN", "starting_structure": "a calculated one from the Materials Project"}, "ground_state": {"method": "r²SCAN", "program": "our DFT code", "energy_above_hull_meV_per_atom": 96, "magnetic_order": "antiferromagnetic", "kind_of_order_is_decided_in_this_method": false}, "notes_on_the_results": {"notes": ["In 10²¹ V/m², Vzz comes out as −2.2 (asymmetry 0.00) at Ce1, +7.91 (asymmetry 0.51) at Ce2 and −6.48 (asymmetry 0.97) at Ce3. That isn't given as a value, since the f shell may be partly filled, and this calculation can't be relied on for which of its orbitals are filled.", "At Ni, a coarser mesh of k-points changes the gradient by 11%.", "By Löwdin's projections, Ni's d orbitals hold 8.80 electrons, and dxy + dx²−y² − (dxz + dyz)/2 − dz² is +0.03, with z along the axis of Vzz. These counts move charge from anions to cations, so they compare only between sites with like neighbours, and to about 0.03 electron. A positive imbalance makes Vzz more positive, but uneven p orbitals, which aren't counted, often outweigh it.", "Where the asymmetry is near 1, Vzz's sign and axis say little.", "The remaining notes are on the crystal's structure and ground state.", "The magnetic order is undecided, since the lowest states are too close to rank with confidence."]}, "run_times": {"this_property": ["Our DFT code, r²SCAN single point with electric field gradients, with its SCF unconverged (20 atoms, 539 k-points, spin-polarised): 30 min on 16 vCPUs (Intel Xeon).", "Our DFT code, r²SCAN single point with electric field gradients (20 atoms, 539 k-points, spin-polarised): 16 min on 32 vCPUs (AMD EPYC).", "Our DFT code, r²SCAN single point with electric field gradients (20 atoms, 200 k-points, spin-polarised): 16 min on 16 vCPUs (AMD EPYC).", "Our DFT code, r²SCAN single point (20 atoms, 200 k-points, spin-polarised): 55 min on 16 vCPUs (Intel Xeon).", "Together these used 35 vCPU-hours."]}}